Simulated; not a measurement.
{"formula": "MgHgSeS", "space_group": "R3m", "property": "Seebeck coefficient against doping and temperature", "of": {"carriers": "electrons"}, "method": {"name": "Boltzmann equation at a constant relaxation time, on HSE06's bands with spin–orbit coupling, as our own script fitted them to its levels and r²SCAN's", "program": "The DFT code and BoltzTraP2 26.3.1", "known_error": "In our tests on 16 doped crystals with gaps under 1 eV in r²SCAN, it missed 66 measured coefficients by 20 μV/K in the median, and nine in ten by under 70."}, "notes": ["BoltzTraP2 interpolated the bands from 144 k-points that symmetry leaves distinct, and misses further points near the edges by about 1 meV.", "Each mass is that of one parabolic band with as many electrons and the same conductivity or Seebeck coefficient.", "The values without an axis are for grains of all orientations side by side.", "While one sign of carrier conducts, the coefficient depends on how the relaxation time changes with energy, and not on its length. The second set of values has scattering in proportion to the density of states, which in doped crystals missed measurements by more, nearly always falling short, and sometimes had the wrong sign.", "The highest power factor is sought among the dopings of 10¹⁷ to 10²¹ per cm³ that give the coefficient the carriers' own sign, and leave the Fermi level within 0.5 eV of the gap.", "Doping only moves the Fermi level in the static crystal's bands, which is crude at 10²¹ per cm³. Phonon drag and polarons are left out, and whether the crystal can be so doped or so heated isn't calculated.", "The remaining notes are on the crystal's structure and ground state.", "Without spin–orbit coupling, a narrow gap in r²SCAN+rVV10 of a compound of Sb, Te, Hg or Tl can be too wide as well as too narrow."], "caution": "Some of these results are doubtful; see the notes after them.", "values": {"net_doping_per_cm3": [1e+18, 1e+19, 1e+20, 1e+21], "seebeck_coefficient_microvolt_per_K": {"300 K": [-232, -82, -23, null], "600 K": [-323, -146, -46, null], "900 K": [-379, -194, -68, null]}, "seebeck_coefficient_with_scattering_by_density_of_states_microvolt_per_K": {"300 K": [-183, -47, -5, null], "600 K": [-266, -95, -12, null], "900 K": [-318, -135, -21, null]}, "seebeck_coefficient_by_axis_microvolt_per_K": {"a": {"300 K": [-232, -81, -22, null], "600 K": [-322, -145, -45, null], "900 K": [-378, -193, -67, null]}, "c": {"300 K": [-233, -83, -24, null], "600 K": [-325, -148, -47, null], "900 K": [-383, -197, -70, null]}}, "conductivity_over_relaxation_time_1e18_per_ohm_m_s": {"300 K": [0.21, 1.9, 13, null], "600 K": [0.19, 1.8, 13, null], "900 K": [0.18, 1.7, 13, null]}, "conductivity_over_relaxation_time_by_axis_1e18_per_ohm_m_s": {"a": {"300 K": [0.23, 2.1, 14, null], "600 K": [0.21, 2.0, 14, null], "900 K": [0.2, 1.9, 14, null]}, "c": {"300 K": [0.16, 1.5, 11, null], "600 K": [0.15, 1.4, 11, null], "900 K": [0.14, 1.4, 11, null]}}, "undoped_seebeck_coefficient_microvolt_per_K": {"600 K": -617, "900 K": -434}, "undoped_seebeck_coefficient_with_scattering_by_density_of_states_microvolt_per_K": {"600 K": -937, "900 K": -629}, "undoped_seebeck_coefficient_by_axis_microvolt_per_K": {"a": {"600 K": -513, "900 K": -360}, "c": {"600 K": -986, "900 K": -685}}, "undoped_conductivity_over_relaxation_time_1e18_per_ohm_m_s": {"600 K": 6.6e-05, "900 K": 0.0047}, "undoped_conductivity_over_relaxation_time_by_axis_1e18_per_ohm_m_s": {"a": {"600 K": 7.8e-05, "900 K": 0.0054}, "c": {"600 K": 4.3e-05, "900 K": 0.0032}}, "undoped_carriers_of_each_sign_per_cm3": {"600 K": 280000000000000.0, "900 K": 2.2e+16}, "fermi_level_above_the_conduction_band_bottom_eV": {"300 K": [0.0, 0.12, 0.47, null], "600 K": [-0.06, 0.1, 0.46, null], "900 K": [-0.15, 0.06, 0.45, null]}, "conductivity_mass_in_electron_masses": {"300 K": [0.13, 0.15, 0.21, null], "600 K": [0.15, 0.16, 0.22, null], "900 K": [0.16, 0.17, 0.22, null]}, "seebeck_mass_in_electron_masses": {"300 K": [0.13, 0.13, 0.16, null], "600 K": [0.13, 0.14, 0.16, null], "900 K": [0.14, 0.14, 0.17, null]}, "highest_power_factor_over_relaxation_time_1e10_W_per_m_K2_s": {"300 K": 1.4, "600 K": 3.9, "900 K": 7.0}, "doping_at_that_power_factor_per_cm3": {"300 K": 4e+18, "600 K": 1e+19, "900 K": 2e+19}, "seebeck_coefficient_at_that_power_factor_microvolt_per_K": {"300 K": -134, "600 K": -134, "900 K": -135}, "gap_of_these_bands_eV": 1.12}, "structure": {"cell": {"a": 4.172, "c": 20.421}, "sites": [["Mg", "3a", 0, 0, 0], ["Hg", "3a", 0, 0, 0.4888], ["Se", "3a", 0, 0, 0.8739], ["S", "3a", 0, 0, 0.3639]], "relaxed_in": "r²SCAN+rVV10", "starting_structure": "a calculated one from the Alexandria database"}, "ground_state": {"method": "r²SCAN+rVV10", "program": "dft", "energy_above_hull_meV_per_atom": 99, "magnetic_order": "none"}, "notes_on_the_results": {"notes": ["The bands are r²SCAN's, corrected by a fit to HSE06's own levels at 58 k-points. Near the edges the fit misses a point that is left out of it by about 3 meV, on average.", "The bands have a gap of 1.12 eV, against a gap of 0.70 eV in r²SCAN with spin–orbit coupling.", "Within 0.3 eV of their bottom, the conduction bands have minima at Γ (one valley).", "The undoped values hang on the gap, and the coefficient above all on the assumption that electrons and holes have the same relaxation time. At 600 and 900 K they hold only for a perfect crystal, since a real one's defects can outnumber so few carriers. At 600 K the coefficient can be tens of μV/K off, since the sums count no state over 18 kT from the Fermi level. At 300 K the gap is too wide for the sums to give them.", "A null Seebeck coefficient at one doping is where the Fermi level would lie over 0.5 eV beyond the gap, which wasn't calculated."]}, "run_times": {"this_property": ["r²SCAN single point, 2 runs (4 atoms): 7 s (108 k-points) and 9 s (392 k-points) on 4 vCPUs (AMD EPYC).", "r²SCAN single point with band energies, 3 runs (4 atoms, 256 k-points): from 5 s (bands at 15 k-points) to 17 s (bands at 150 k-points) on 4 vCPUs (AMD EPYC), summing to 30 s.", "r²SCAN+SOC single point with band energies, 5 runs (4 atoms, 196 k-points): from 11 s (bands at 12 k-points) to 29 s (bands at 52 k-points) on 4 vCPUs, summing to 82 s.", "Gaussian-process model of a hybrid's correction to the bands, 3 runs: 2 s each on 4 vCPUs (AMD EPYC), summing to 6 s.", "HSE06+SOC single point with band energies, 2 runs (4 atoms, 64 k-points, light settings): 70 s (bands at 20 k-points) and 3.0 min (bands at 28 k-points) on 16 vCPUs (AMD EPYC).", "BoltzTraP2, band interpolation and Boltzmann transport (4 atoms, 8 bands, 144 irreducible k-points): 18 s on 4 vCPUs (AMD EPYC).", "BoltzTraP2, band interpolation and search for valleys (4 atoms, 8 bands, 144 irreducible k-points): 19 s on 4 vCPUs (AMD EPYC).", "Together these used 77 vCPU-minutes."]}}